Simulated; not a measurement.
{"formula": "NaLi2AlF6", "space_group": "R3", "property": "band gap", "method": {"name": "HSE06, without phonons or spin–orbit coupling, but for the values that name the coupling", "program": "dft"}, "notes": ["Coordinates of k are in the reciprocal axes of the conventional cell."], "structure": {"cell": {"a": 5.047, "c": 13.905}, "sites": [["Na", "3a", 0, 0, 0], ["Li", "3a", 0, 0, 0.207], ["Li", "3a", 0, 0, 0.7169], ["Al", "3a", 0, 0, 0.5111], ["F", "9b", 0.0316, 0.3629, 0.1081], ["F", "9b", 0.0641, 0.6932, 0.2585]], "relaxed_in": "r²SCAN", "starting_structure": "a calculated one from the Alexandria database"}, "values": {"band_gap_eV": 10.22, "gap_type": "indirect", "valence_top_at": "zone-boundary point k = (0, 0.5, 1)", "conduction_bottom_at": "Γ", "least_direct_gap_eV": 10.34, "least_direct_gap_at": "Γ", "band_gap_with_spin_orbit_eV": 10.21}, "ground_state": {"method": "r²SCAN", "program": "dft", "energy_above_hull_meV_per_atom": 25, "band_gap_eV": 8.81, "magnetic_order": "none"}, "notes_on_the_results": {"notes": ["The gap with spin–orbit coupling is HSE06's, less the 0.01 eV that the coupling takes from the gap in r²SCAN on this structure."], "on_the_method": {"known_error": "In our tests on 19 halides to which it gave over 6 eV, HSE06 was 2 eV narrower than the measured gap on average."}}, "run_times": {"this_property": ["HSE06 single point with band energies (10 atoms, 4×4×4 k-mesh, bands at 1 k-point): 10 s on 16 vCPUs (Intel Xeon).", "r²SCAN+SOC single point with band energies (10 atoms, 98 k-points, with a search for the band edges over many further k-points): 12 s on 16 vCPUs (Intel Xeon).", "Together these used 5.9 vCPU-minutes.", "Of these, the runs added for a study of the band edges with spin–orbit coupling (methods run: r²SCAN+SOC) used 3.2 vCPU-minutes.", "A calculation may also rest on runs that weren't added for it."]}}